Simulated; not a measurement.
{"material": "amorphous SiO₂/largely crystalline HfO₂ with an oxide layer of 50% Hg and 50% Yb", "family": "dipole layers between amorphous silica and largely crystalline hafnia", "design": {"dopant": "Yb", "codopant": "Hg", "share": 50}, "added_cations_1e14_per_cm2": {"Hg": 3.63, "Yb": 3.63}, "method": "Learned potentials made this structure. NEP89 quenched the two films, and PET-MAD relaxed them, and then, with every mass set to 25 u, melted the middle of the stack at 5000 K, held it at 3200 K for 4.5 ps, cooled it to 1400 K in 9 ps and then to 100 K, and relaxed it. r²SCAN in VASP at 420 eV (PAW, Γ point, dipole correction) then relaxed it for up to 12 steps, towards 0.12 eV/Å. Atoms tagged 0 stayed where the potentials put them, and those tagged 2 moved as one body. A threshold shift is the vacuum step of a blank, which is the same stack with a layer of HfO₂, less this stack's. The learned potential is poor for open 4f shells, so it melted Lu in place of Yb, and only the DFT relaxation tells the two apart. There Yb is trivalent, with its 4f electrons held in the core, so their levels are left out of the gap. Our DFT code has no PAW file of Eu, Gd or Yb with 4f in the core, so VASP calculated these cells. The undoped ones are our DFT code's.", "check_against_measurements": "This method missed its check: for six elements, differences between mean shifts were 0.32 V off, where 0.25 was allowed and predicting no change gives 0.44. That supports a large change's direction, and not its size. The other quantities are unchecked. No measured shift was compared for Hg. No measured shift was compared for Yb.", "limits": "There is no silicon channel, gate metal or fixed charge, and the layer was put at the interface by hand. The potentials have no explicit long-range electrostatics. PET-MAD's energies favour large dipoles more than r²SCAN's do, so it probably exaggerates differences between layers. The slab's free faces can set its gap. The melt's height is fixed by an assumed volume for each oxide, which the added thickness mostly repeats.", "note": "This is one small glass. Its step scatters from glass to glass by 0.6 to 1.2 V, depending on the layer, so only the mean of many is a prediction. A state's shares are of its weight inside VASP's PAW spheres, and another division would give other shares.", "zero_of_the_shifts": "The blank only adds HfO₂ to HfO₂, which should shift nothing, yet its vacuum step lies 0.26 ± 0.05 V from that of the stack with no layer, for an unknown cause. So the zero of these shifts is unsure by about that much, and those from the blank were mostly more negative than the measured ones.", "r2SCAN": {"vacuum_step_hafnia_less_silica_eV": 0.001, "slab_gap_eV": 0.42, "highest_filled_state_shares": {"O": 0.95, "Si": 0.0, "Hf": 0.05, "Yb": 0.0, "Hg": 0.0}, "lowest_empty_state_shares": {"O": 0.49, "Si": 0.0, "Hf": 0.04, "Yb": 0.02, "Hg": 0.44}, "threshold_shift_V": -1.645, "largest_force_left_eV_per_angstrom": 1.311, "dopants": {"Hg": {"effective_coordination_number": 2.83, "oxygen_bond_angstrom": 2.206, "share_of_its_oxygens_on_Si": 0.5, "share_of_its_oxygens_on_Hf": 0.5}, "Yb": {"effective_coordination_number": 5.46, "oxygen_bond_angstrom": 2.24, "share_of_its_oxygens_on_Si": 0.32, "share_of_its_oxygens_on_Hf": 0.68}}, "Si_O_Si_bridges": 44, "oxygens_on_one_Si": 8, "O_O_bonds": 0}, "structure_from_the_learned_potentials": {"cell_angstrom": [10.5, 10.5, 29.0], "elements": "O O O O O O Si Si Si O O O Si O Si Si Si Si O O O O O Si O O O Si O O Si O O O Si O O O Si O O Si O O O O O Si Si O Si O O O O O Si O O Si O Si O Si Si Si O O Si O O O O Hf Hf O Hf Hf O O Hf O O O Hf O O O O O O O Hf O Hf O O O O O Hf Hf O O O Hf Hf Hf O Hf O Hf O O O Hf O Hf O O O O O Hf O O O O O Hf O O Hf O Hf O O O Hf O O Hf Hf O O Yb Yb Yb O O O Yb O O Hg O Hg Hg O O O Hg", "tags": "110011000000110100011000011101011011011011000001000010111000010101010111122221121222212121222121212221222112111121121212212111122212111111112212111111111111111111", "positions_angstrom": [[0.842, 5.213, 11.848], [3.1, 5.461, 10.436], [2.245, 6.961, 5.911], [9.739, 0.756, 5.124], [1.049, 1.076, 11.035], [7.08, 10.35, 10.132], [4.377, 3.445, 6.692], [8.325, 4.834, 6.472], [2.793, 5.748, 6.839], [3.972, 4.904, 6.06], [1.731, 2.239, 8.762], [9.006, 8.667, 5.452], [6.958, 5.141, 14.12], [5.102, 8.354, 12.597], [6.05, 4.673, 8.7], [7.537, 0.559, 11.529], [5.438, 9.182, 6.528], [8.047, 7.608, 6.249], [8.058, 1.578, 6.895], [2.396, 3.172, 11.265], [3.848, 7.918, 10.33], [2.16, 9.079, 7.661], [0.265, 2.458, 6.7], [9.608, 6.411, 8.483], [4.755, 3.789, 8.252], [6.927, 4.051, 9.917], [1.809, 9.825, 14.7], [0.084, 10.295, 11.138], [3.973, 8.956, 5.853], [8.836, 4.247, 11.807], [6.451, 1.424, 6.772], [7.175, 2.16, 11.6], [3.296, 5.74, 15.81], [10.213, 9.863, 7.331], [10.08, 4.743, 10.936], [0.041, 3.451, 10.097], [1.187, 9.284, 5.254], [5.524, 6.062, 9.357], [2.451, 4.739, 11.714], [9.506, 5.06, 7.585], [9.55, 5.982, 10.029], [1.677, 9.09, 13.296], [5.422, 9.258, 8.171], [1.712, 4.614, 7.311], [3.032, 2.526, 6.578], [6.487, 8.022, 6.122], [5.645, 2.652, 6.06], [3.98, 6.509, 9.607], [9.346, 2.083, 6.034], [3.34, 6.514, 8.151], [2.411, 8.58, 6.125], [6.914, 4.845, 7.319], [6.864, 10.485, 12.878], [8.411, 7.38, 7.858], [0.366, 9.438, 9.79], [9.125, 0.403, 11.389], [1.321, 2.462, 10.295], [0.404, 7.352, 8.254], [8.251, 6.157, 5.535], [1.647, 2.975, 7.333], [6.047, 0.08, 5.969], [4.191, 9.037, 11.452], [5.942, 1.275, 8.305], [7.328, 3.761, 11.464], [10.173, 9.781, 5.71], [5.719, 10.439, 9.264], [8.738, 3.546, 5.551], [4.622, 10.33, 10.485], [0.667, 8.96, 8.275], [6.52, 4.565, 12.627], [2.846, 9.511, 12.231], [5.914, 6.301, 14.61], [3.821, 1.821, 19.177], [2.006, 4.444, 22.344], [9.003, 4.438, 22.35], [0.254, 0.302, 22.052], [0.259, 7.027, 23.445], [7.178, 8.905, 19.648], [4.021, 0.835, 16.115], [7.257, 5.553, 22.065], [8.138, 10.211, 16.863], [7.257, 0.304, 22.059], [5.508, 5.884, 23.876], [0.238, 3.024, 21.861], [3.755, 1.774, 23.445], [8.952, 4.524, 20.211], [2.004, 0.634, 23.862], [8.648, 7.122, 19.4], [5.503, 3.072, 23.829], [1.847, 9.355, 20.102], [2.014, 8.327, 23.808], [3.773, 8.276, 21.857], [0.25, 1.776, 23.444], [7.184, 8.477, 17.7], [3.764, 7.03, 23.444], [9.738, 3.585, 17.723], [9.01, 8.325, 23.822], [2.495, 7.961, 17.596], [2.01, 5.888, 23.868], [1.998, 3.074, 23.811], [5.509, 9.689, 22.34], [10.478, 8.142, 19.587], [9.006, 0.629, 23.87], [3.759, 0.304, 22.05], [5.514, 8.326, 23.82], [1.896, 6.016, 17.304], [5.188, 1.127, 17.655], [5.509, 4.438, 22.353], [3.863, 5.696, 18.414], [0.598, 2.216, 16.929], [5.126, 3.248, 17.598], [8.718, 7.207, 16.992], [5.501, 0.629, 23.868], [9.054, 9.528, 20.251], [0.731, 6.278, 19.122], [7.253, 1.776, 23.452], [3.964, 9.96, 18.245], [9.005, 9.688, 22.343], [0.819, 2.011, 19.214], [9.012, 5.882, 23.874], [3.763, 3.025, 21.864], [9.842, 8.758, 17.757], [3.761, 5.551, 22.06], [3.892, 3.874, 19.368], [9.417, 1.191, 16.506], [5.63, 4.418, 20.192], [1.17, 2.813, 15.175], [8.997, 3.072, 23.828], [7.251, 3.022, 21.867], [2.007, 9.693, 22.337], [5.966, 7.152, 19.706], [0.256, 5.55, 22.059], [2.237, 0.61, 19.157], [5.432, 9.585, 20.292], [7.254, 5.607, 19.631], [7.005, 0.418, 18.414], [2.145, 4.305, 20.309], [1.741, 3.999, 17.805], [0.319, 4.026, 19.481], [8.241, 8.465, 15.465], [0.253, 8.275, 21.859], [7.262, 7.029, 23.451], [3.014, 9.573, 16.346], [7.263, 8.274, 21.862], [6.563, 0.202, 15.795], [3.982, 8.1, 19.515], [6.327, 8.964, 14.472], [3.828, 6.771, 14.039], [7.259, 5.668, 17.582], [0.033, 6.348, 16.426], [1.723, 7.464, 13.564], [5.202, 5.183, 16.693], [4.388, 8.539, 15.307], [3.265, 4.993, 13.026], [10.394, 6.456, 14.072], [0.32, 9.401, 12.459], [8.152, 3.482, 16.473], [2.957, 2.391, 14.32], [1.613, 0.441, 17.313], [8.473, 5.633, 14.399], [6.597, 3.913, 15.185], [5.198, 1.438, 13.53]]}, "structure_after_r2SCAN": {"cell_angstrom": [10.5, 10.5, 29.0], "elements": "O O O O O O Si Si Si O O O Si O Si Si Si Si O O O O O Si O O O Si O O Si O O O Si O O O Si O O Si O O O O O Si Si O Si O O O O O Si O O Si O Si O Si Si Si O O Si O O O O Hf Hf O Hf Hf O O Hf O O O Hf O O O O O O O Hf O Hf O O O O O Hf Hf O O O Hf Hf Hf O Hf O Hf O O O Hf O Hf O O O O O Hf O O O O O Hf O O Hf O Hf O O O Hf O O Hf Hf O O Yb Yb Yb O O O Yb O O Hg O Hg Hg O O O Hg", "tags": "110011000000110100011000011101011011011011000001000010111000010101010111122221121222212121222121212221222112111121121212212111122212111111112212111111111111111111", "positions_angstrom": [[0.849, 5.218, 11.854], [3.184, 5.574, 10.578], [2.245, 6.961, 5.911], [9.739, 0.756, 5.124], [1.034, 1.114, 11.024], [7.073, 10.357, 10.11], [4.377, 3.445, 6.692], [8.325, 4.834, 6.472], [2.793, 5.748, 6.839], [3.972, 4.904, 6.06], [1.731, 2.239, 8.762], [9.006, 8.667, 5.452], [6.878, 5.239, 13.997], [5.067, 8.332, 12.506], [6.05, 4.673, 8.7], [7.506, 0.587, 11.506], [5.438, 9.182, 6.528], [8.047, 7.608, 6.249], [8.058, 1.578, 6.895], [2.436, 3.198, 11.237], [3.837, 8.003, 10.228], [2.16, 9.079, 7.661], [0.265, 2.458, 6.7], [9.608, 6.411, 8.483], [4.755, 3.789, 8.252], [6.948, 4.011, 9.873], [1.754, 9.943, 14.607], [0.035, 10.357, 11.092], [3.973, 8.956, 5.853], [8.833, 4.183, 11.768], [6.451, 1.424, 6.772], [7.051, 2.178, 11.667], [3.255, 5.885, 15.705], [10.213, 9.863, 7.331], [10.075, 4.756, 10.936], [0.09, 3.517, 10.052], [1.187, 9.284, 5.254], [5.532, 6.057, 9.379], [2.445, 4.744, 11.726], [9.506, 5.06, 7.585], [9.535, 5.999, 10.04], [1.644, 9.171, 13.213], [5.422, 9.258, 8.171], [1.712, 4.614, 7.311], [3.032, 2.526, 6.578], [6.487, 8.022, 6.122], [5.645, 2.652, 6.06], [4.0, 6.556, 9.594], [9.346, 2.083, 6.034], [3.34, 6.514, 8.151], [2.411, 8.58, 6.125], [6.914, 4.845, 7.319], [6.868, 10.44, 12.826], [8.411, 7.38, 7.858], [0.354, 9.461, 9.779], [9.101, 0.524, 11.327], [1.332, 2.486, 10.288], [0.404, 7.352, 8.254], [8.251, 6.157, 5.535], [1.647, 2.975, 7.333], [6.047, 0.08, 5.969], [4.169, 9.09, 11.379], [5.942, 1.275, 8.305], [7.309, 3.756, 11.425], [10.173, 9.781, 5.71], [5.712, 10.45, 9.248], [8.738, 3.546, 5.551], [4.604, 10.393, 10.456], [0.667, 8.96, 8.275], [6.472, 4.658, 12.507], [2.836, 9.565, 12.174], [5.882, 6.437, 14.511], [3.749, 2.132, 19.15], [1.868, 4.898, 22.125], [8.866, 4.892, 22.131], [0.117, 0.757, 21.833], [0.122, 7.482, 23.226], [7.071, 9.281, 19.487], [4.16, 1.323, 15.919], [7.12, 6.007, 21.846], [8.213, 10.413, 16.698], [7.12, 0.758, 21.84], [5.371, 6.338, 23.657], [0.101, 3.479, 21.642], [3.618, 2.229, 23.226], [8.837, 4.907, 20.024], [1.867, 1.089, 23.643], [8.548, 7.488, 19.305], [5.365, 3.526, 23.61], [1.738, 9.696, 19.868], [1.877, 8.782, 23.589], [3.636, 8.731, 21.638], [0.113, 2.23, 23.225], [7.18, 8.802, 17.552], [3.627, 7.484, 23.226], [9.681, 3.884, 17.618], [8.872, 8.779, 23.603], [2.514, 8.264, 17.329], [1.873, 6.342, 23.649], [1.86, 3.528, 23.592], [5.372, 10.144, 22.122], [10.354, 8.508, 19.493], [8.868, 1.084, 23.651], [3.621, 0.758, 21.831], [5.377, 8.78, 23.601], [1.824, 6.283, 17.227], [5.148, 1.484, 17.795], [5.371, 4.893, 22.134], [3.732, 6.01, 18.313], [0.548, 2.514, 16.804], [5.067, 3.546, 17.557], [8.718, 7.448, 16.965], [5.363, 1.084, 23.649], [8.928, 9.926, 20.034], [0.62, 6.65, 18.911], [7.116, 2.23, 23.233], [3.91, 10.344, 17.98], [8.868, 10.143, 22.124], [0.775, 2.301, 19.049], [8.875, 6.336, 23.655], [3.626, 3.479, 21.645], [9.797, 9.095, 17.62], [3.624, 6.006, 21.841], [3.749, 4.186, 19.336], [9.37, 1.488, 16.368], [5.496, 4.853, 20.01], [1.135, 3.088, 15.054], [8.859, 3.527, 23.609], [7.114, 3.477, 21.648], [1.87, 10.148, 22.118], [5.844, 7.563, 19.52], [0.118, 6.004, 21.84], [2.164, 0.923, 18.956], [5.314, 10.036, 20.03], [7.155, 5.998, 19.564], [6.974, 0.778, 18.155], [1.992, 4.737, 20.112], [1.666, 4.288, 17.663], [0.174, 4.299, 19.384], [8.306, 8.556, 15.35], [0.116, 8.729, 21.64], [7.124, 7.484, 23.232], [2.998, 9.803, 16.166], [7.126, 8.728, 21.643], [6.687, 0.236, 15.493], [3.898, 8.456, 19.38], [6.376, 8.964, 14.305], [3.777, 6.944, 13.954], [7.204, 5.966, 17.494], [0.006, 6.62, 16.299], [1.709, 7.551, 13.484], [5.125, 5.475, 16.696], [4.361, 8.754, 15.142], [3.251, 4.9, 13.116], [10.327, 6.55, 14.028], [0.275, 9.464, 12.414], [8.035, 3.748, 16.439], [3.202, 3.318, 14.609], [1.674, 0.814, 17.07], [8.408, 5.598, 14.281], [6.426, 3.996, 15.054], [5.723, 1.842, 14.35]]}, "run_times": ["melt and quench of 2 cells with the learned potential PET-MAD, 64 runs (162 atoms): 2,066 to 5,110 s each on 4 vCPUs (AMD EPYC, Intel Xeon).", "r²SCAN relaxation in VASP, 114 runs (162 atoms): 1,235 to 19,064 s each on 16 vCPUs (AMD EPYC, Intel Xeon).", "HSE06 single point in VASP, 3 runs (162 atoms): 1,603 to 1,974 s each on 16 vCPUs (AMD EPYC)."]}